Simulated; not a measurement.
{"formula": "CuGaSnS4", "space_group": "I-4", "property": "surface energy and band edges", "of": {"face": "(1 1 2)", "terminations": ["CuGaSn, with S at 0.67 Å beneath it as cut", "3 S, with S at 0.14 Å beneath it as cut"]}, "method": {"name": "r²SCAN on a slab", "program": "dft"}, "notes": ["The cut breaks 2.0 Cu–S (2.31 Å), 2.0 Ga–S (2.29 Å) and 2.0 Sn–S (2.43 Å) bonds per nm², for the two new faces together.", "The slab's two sides differ, so its energy and stress are their means, and any pair of numbers is in the order of the terminations.", "The slab is bare and stoichiometric. A learned potential (PET-OMat) chose its cut.", "The values leave out spin–orbit coupling.", "The remaining notes are on the crystal's structure and ground state.", "r²SCAN puts Cu's and Ag's filled d levels too high, so such a compound's gap is typically 0.6 to 1.1 eV too narrow, and can close."], "caution": "Some of these results are doubtful; see the notes after them.", "values": {"mean_surface_energy_J_per_m2": null, "ionisation_energy_eV": null, "electron_affinity_eV": null}, "structure": {"cell": {"a": 5.425, "c": 10.465}, "sites": [["Cu", "2a", 0, 0, 0], ["Ga", "2c", 0, 0.5, 0.25], ["Sn", "2b", 0, 0, 0.5], ["S", "8g", 0.2387, 0.2416, 0.8676]], "relaxed_in": "r²SCAN", "starting_structure": "a calculated one, made by putting other elements into a structure from the Materials Project or the Crystallography Open Database and relaxing it with the learned potential PET-OMat", "slab": {"atoms": 42, "thickness_A": 18.6, "surface_cell": {"a": 6.49, "b": 7.67, "gamma": 90.0}}}, "ground_state": {"method": "r²SCAN", "program": "dft", "energy_above_hull_meV_per_atom": 32, "magnetic_order": "none"}, "notes_on_the_results": {"notes": ["As cut, the slab has an electric field inside, from a polar cut or from charge that passes between its sides, and it wasn't relaxed. Another termination of this face needn't have one. Such a field tilts a slab's levels, and makes its energy depend on its thickness. So its figures are unreliable, and none is given as a value."], "on_the_method": {"known_error": "None applies, since it gives no value."}}, "run_times": {"this_property": ["The learned potential PET-OMat, first guess at the structure, which DFT may not use (7 atoms): 9 s on 4 vCPUs (Intel Xeon).", "The learned potential PET-OMat, screening and relaxations of candidate slabs, 5 runs (at most 128 atoms): from 62 s (1 face) to 7.0 min (13 faces) on 16 vCPUs (AMD EPYC), summing to 14 min.", "r²SCAN single point, 21 runs: from 17 s (35 atoms, 16 k-points, cell with vacuum) to 4.7 min (84 atoms, 48 k-points, cell with vacuum) on 16 vCPUs, summing to 24 min.", "r²SCAN single point, 7 runs: from 8 s (7 atoms, 80 k-points) to 2.5 min (56 atoms, 9 k-points, cell with vacuum) on 4 vCPUs, summing to 4.5 min.", "r²SCAN relaxation in a fixed cell, 6 runs (cell with vacuum): from 29 s (42 atoms, 9 k-points, 6 steps) to 3.1 min (84 atoms, 20 k-points, 7 steps) on 16 vCPUs, summing to 9.5 min.", "r²SCAN relaxation in a fixed cell (56 atoms, 4 k-points, cell with vacuum, 8 steps): 3.9 min on 4 vCPUs (Intel Xeon 6975P-C).", "r²SCAN single point with band energies, 3 runs (cell with vacuum): from 72 s (56 atoms, 16 k-points, bands at 20 k-points) to 3.9 min (84 atoms, 48 k-points, bands at 14 k-points) on 16 vCPUs (AMD EPYC), summing to 6.8 min.", "r²SCAN single point with band energies, 2 runs (7 atoms, bands at 1 k-point): 5 s (4×4×4 k-mesh) and 6 s (5×5×5 k-mesh) on 4 vCPUs (AMD EPYC).", "HSE06 single point with band energies (7 atoms, 5×5×5 k-mesh, bands at 2 k-points): 15 s on 16 vCPUs (AMD EPYC).", "HSE06 single point, 3 runs (cell with vacuum): from 1.9 min (42 atoms, 9 k-points) to 5.9 min (56 atoms, 6 k-points) on 16 vCPUs, summing to 10 min.", "Together these used 18 vCPU-hours.", "These runs were for 6 cuts of its faces together."]}}